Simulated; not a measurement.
{"material": "amorphous SiO₂/largely crystalline HfO₂ with an oxide layer of 75% Pa and 25% In", "family": "dipole layers between amorphous silica and largely crystalline hafnia", "design": {"dopant": "In", "codopant": "Pa", "share": 75}, "added_cations_1e14_per_cm2": {"In": 1.81, "Pa": 5.44}, "method": "Learned potentials made this structure. NEP89 quenched the two films, and PET-MAD relaxed them, and then, with every mass set to 25 u, melted the middle of the stack at 5000 K, held it at 3200 K for 4.5 ps, cooled it to 1400 K in 9 ps and then to 100 K, and relaxed it. r²SCAN at 500 eV (PAW, Γ point, dipole correction) then relaxed it for up to 12 steps, towards 0.12 eV/Å. Atoms tagged 0 stayed where the potentials put them, and those tagged 2 moved as one body. The undoped stacks' and crystalline oxides' values were calculated beforehand in the DFT code, with the same PAW files. A threshold shift is the vacuum step of a blank, which is the same stack with a layer of HfO₂, less this stack's.", "check_against_measurements": "This method missed its check: for six elements, differences between mean shifts were 0.32 V off, where 0.25 was allowed and predicting no change gives 0.44. That supports a large change's direction, and not its size. The other quantities are unchecked. No measured shift was compared for In. No measured shift was compared for Pa.", "limits": "There is no silicon channel, gate metal or fixed charge, and the layer was put at the interface by hand. The potentials have no explicit long-range electrostatics. PET-MAD's energies favour large dipoles more than r²SCAN's do, so it probably exaggerates differences between layers. The slab's free faces can set its gap. The melt's height is fixed by an assumed volume for each oxide, which the added thickness mostly repeats.", "note": "This is one small glass. Its step scatters from glass to glass by 0.6 to 1.2 V, depending on the layer, so only the mean of many is a prediction. A state's shares are as the DFT code divides it among the atoms, and another division would give other shares.", "zero_of_the_shifts": "The blank only adds HfO₂ to HfO₂, which should shift nothing, yet its vacuum step lies 0.26 ± 0.05 V from that of the stack with no layer, for an unknown cause. So the zero of these shifts is unsure by about that much, and those from the blank were mostly more negative than the measured ones. This layer's mean shift is negative from the blank and positive from the stack with no layer, so the calculation doesn't show which way it moves a threshold.", "threshold_shift_of_all_cells_V": {"mean": -0.176, "standard_error": 0.06, "cells": 127, "mean_from_the_stack_with_no_layer": 0.085}, "r2SCAN": {"vacuum_step_hafnia_less_silica_eV": 0.209, "slab_gap_eV": 1.356, "highest_filled_state_shares": {"O": 0.92, "Si": 0.0, "Hf": 0.04, "Pa": 0.04, "In": 0.0}, "lowest_empty_state_shares": {"O": 0.09, "Si": 0.01, "Hf": 0.0, "Pa": 0.91, "In": 0.0}, "threshold_shift_V": -1.093, "largest_force_left_eV_per_angstrom": 0.102, "dopants": {"In": {"effective_coordination_number": 4.92, "oxygen_bond_angstrom": 2.11, "share_of_its_oxygens_on_Si": 0.1, "share_of_its_oxygens_on_Hf": 0.8}, "Pa": {"effective_coordination_number": 5.04, "oxygen_bond_angstrom": 2.171, "share_of_its_oxygens_on_Si": 0.38, "share_of_its_oxygens_on_Hf": 0.62}}, "Si_O_Si_bridges": 42, "oxygens_on_one_Si": 12, "O_O_bonds": 0}, "structure_from_the_learned_potentials": {"cell_angstrom": [10.5, 10.5, 29.0], "elements": "O Si O O O O Si O O O Si O O Si O O Si Si Si O O Si O O O Si Si O Si O O O Si O O Si Si O O Si O Si O Si O O O O Si Si O O Si O O Si O O Si O O O O O O O Si O O O Si O O O Hf O O O O O Hf O O Hf O O Hf O O O Hf O O O Hf O O O Hf O Hf O O O O O O O O O O O Hf O O Hf Hf Hf O O Hf O O Hf Hf Hf Hf Hf Hf Hf O O O Hf Hf Hf O O O O O O Hf O O Pa Pa Pa O O Pa O Pa In O O O O O Pa O O O O O O O O O In", "tags": "01001000101100110111010010110011010010011000100000010010000101110110111111221222111211221221211221211122211212222211212222212122211111112111121211111111111111111111111111", "positions_angstrom": [[7.891, 5.193, 6.14], [9.21, 1.295, 10.531], [6.822, 0.282, 7.87], [1.609, 0.13, 7.82], [4.165, 2.52, 9.609], [0.536, 1.276, 5.699], [8.693, 3.921, 6.804], [8.406, 7.182, 7.841], [5.842, 6.898, 11.428], [0.491, 7.145, 7.733], [0.844, 5.301, 10.348], [7.899, 1.924, 9.663], [2.058, 3.404, 5.19], [9.74, 7.282, 8.78], [9.945, 6.131, 9.918], [6.802, 8.809, 9.841], [4.563, 2.6, 8.078], [4.404, 6.296, 11.067], [2.218, 5.255, 12.957], [2.202, 1.156, 9.883], [5.439, 8.671, 7.573], [1.104, 9.882, 13.075], [3.94, 5.146, 5.051], [1.858, 6.798, 5.46], [1.937, 5.336, 9.175], [4.308, 0.776, 5.75], [0.238, 5.692, 15.091], [2.617, 9.348, 13.023], [6.03, 9.64, 8.723], [7.02, 7.79, 5.667], [8.171, 7.962, 11.773], [0.873, 0.822, 12.288], [7.302, 1.797, 8.136], [9.813, 8.589, 9.705], [4.41, 7.724, 5.305], [0.564, 7.515, 6.137], [9.409, 8.885, 11.269], [9.622, 7.086, 5.509], [4.414, 2.258, 5.001], [3.792, 1.05, 10.221], [0.114, 8.815, 12.319], [1.221, 1.483, 8.622], [6.127, 2.892, 8.176], [3.434, 6.524, 5.787], [3.714, 5.687, 12.406], [3.928, 3.719, 7.124], [5.436, 10.142, 5.392], [4.317, 1.161, 7.341], [8.194, 6.815, 6.261], [3.628, 3.622, 5.535], [8.135, 2.38, 6.852], [1.272, 5.891, 11.769], [0.884, 2.815, 6.119], [3.536, 6.479, 7.397], [10.248, 1.38, 9.288], [1.424, 10.497, 6.198], [8.848, 4.271, 8.365], [2.868, 0.084, 5.462], [5.616, 8.594, 5.956], [0.135, 3.884, 10.531], [0.703, 9.109, 5.88], [2.954, 1.49, 14.703], [9.192, 7.082, 17.978], [4.793, 10.409, 9.552], [10.112, 3.799, 6.031], [4.021, 1.073, 11.797], [3.36, 6.099, 8.952], [1.507, 2.741, 7.635], [4.558, 5.261, 9.75], [8.833, 10.391, 11.151], [6.609, 8.336, 11.413], [3.439, 7.285, 10.119], [3.494, 5.985, 20.366], [6.742, 8.417, 19.878], [10.197, 0.622, 22.469], [8.45, 10.006, 22.183], [10.096, 7.149, 15.251], [6.698, 9.684, 23.994], [8.448, 7.282, 21.99], [8.445, 2.032, 21.983], [5.861, 5.307, 16.541], [9.158, 2.378, 11.731], [1.73, 5.852, 14.391], [4.946, 8.536, 23.572], [10.402, 0.727, 20.364], [4.113, 8.7, 18.691], [1.446, 8.538, 23.575], [1.446, 4.759, 22.185], [1.603, 7.356, 18.763], [4.946, 10.006, 22.18], [8.446, 3.283, 23.569], [5.946, 2.372, 16.775], [8.447, 4.757, 22.183], [5.699, 1.755, 14.257], [9.597, 8.573, 16.631], [3.198, 1.991, 23.939], [3.201, 7.242, 23.947], [5.713, 3.429, 19.327], [6.697, 5.871, 22.474], [9.638, 2.979, 19.467], [4.274, 2.72, 15.74], [10.308, 8.606, 20.417], [4.944, 4.758, 22.184], [6.693, 7.243, 23.942], [6.696, 1.991, 23.937], [6.83, 5.829, 20.398], [8.85, 9.528, 18.485], [4.943, 7.283, 21.987], [0.83, 9.37, 17.154], [4.944, 2.032, 21.983], [10.193, 1.99, 23.942], [1.446, 10.007, 22.182], [3.196, 0.622, 22.468], [1.443, 7.285, 21.993], [3.241, 9.556, 15.884], [8.796, 0.868, 19.102], [8.448, 8.535, 23.573], [7.125, 0.817, 15.84], [3.195, 9.684, 23.995], [1.443, 2.034, 21.985], [4.945, 3.283, 23.569], [10.198, 9.682, 23.998], [10.194, 7.24, 23.951], [1.316, 2.285, 19.752], [10.196, 5.873, 22.477], [8.612, 7.771, 19.805], [1.445, 3.285, 23.571], [6.698, 0.62, 22.467], [3.195, 5.873, 22.476], [5.092, 7.346, 19.833], [6.989, 1.069, 20.009], [5.088, 4.363, 14.82], [3.38, 2.603, 19.741], [9.0, 3.547, 16.28], [4.864, 8.91, 16.754], [3.762, 4.486, 19.06], [6.696, 4.431, 23.997], [0.475, 2.277, 15.73], [0.1, 4.947, 16.582], [7.862, 4.518, 17.824], [7.577, 4.743, 15.439], [10.196, 4.43, 23.999], [1.788, 0.487, 16.312], [3.194, 4.431, 23.999], [9.613, 5.76, 20.22], [4.378, 10.498, 13.591], [1.548, 9.206, 19.504], [0.354, 2.34, 13.684], [6.062, 10.421, 17.582], [5.217, 5.958, 18.414], [8.481, 4.203, 10.469], [7.232, 4.295, 11.96], [5.055, 1.369, 18.872], [0.357, 5.732, 18.54], [3.575, 1.382, 17.269], [5.766, 9.86, 15.132], [5.532, 7.161, 16.104], [10.006, 4.428, 14.272], [8.426, 9.846, 15.74], [7.874, 4.071, 19.833], [1.98, 3.657, 13.026], [8.336, 2.258, 14.728], [3.96, 4.279, 17.04], [1.665, 4.189, 19.0], [2.885, 0.225, 20.257], [5.851, 9.369, 12.342], [0.671, 10.373, 14.57], [8.483, 1.783, 17.322], [1.152, 1.129, 18.19], [6.804, 3.579, 13.862]]}, "structure_after_r2SCAN": {"cell_angstrom": [10.5, 10.5, 29.0], "elements": "O Si O O O O Si O O O Si O O Si O O Si Si Si O O Si O O O Si Si O Si O O O Si O O Si Si O O Si O Si O Si O O O O Si Si O O Si O O Si O O Si O O O O O O O Si O O O Si O O O Hf O O O O O Hf O O Hf O O Hf O O O Hf O O O Hf O O O Hf O Hf O O O O O O O O O O O Hf O O Hf Hf Hf O O Hf O O Hf Hf Hf Hf Hf Hf Hf O O O Hf Hf Hf O O O O O O Hf O O Pa Pa Pa O O Pa O Pa In O O O O O Pa O O O O O O O O O In", "tags": "01001000101100110111010010110011010010011000100000010010000101110110111111221222111211221221211221211122211212222211212222212122211111112111121211111111111111111111111111", "positions_angstrom": [[7.891, 5.193, 6.14], [9.238, 1.264, 10.532], [6.822, 0.282, 7.87], [1.609, 0.13, 7.82], [4.188, 2.512, 9.611], [0.536, 1.276, 5.699], [8.693, 3.921, 6.804], [8.406, 7.182, 7.841], [6.025, 6.746, 11.221], [0.491, 7.145, 7.733], [0.893, 5.323, 10.335], [7.928, 1.911, 9.651], [2.058, 3.404, 5.19], [9.74, 7.282, 8.78], [9.975, 6.145, 9.934], [6.869, 8.794, 9.777], [4.563, 2.6, 8.078], [4.545, 6.202, 10.959], [2.407, 5.181, 12.842], [2.231, 1.164, 9.863], [5.439, 8.671, 7.573], [1.198, 9.871, 12.876], [3.94, 5.146, 5.051], [1.858, 6.798, 5.46], [1.944, 5.353, 9.133], [4.308, 0.776, 5.75], [0.483, 5.604, 14.947], [2.711, 9.379, 12.747], [6.03, 9.64, 8.723], [7.02, 7.79, 5.667], [8.229, 7.927, 11.736], [0.828, 0.78, 12.082], [7.302, 1.797, 8.136], [9.82, 8.612, 9.665], [4.41, 7.724, 5.305], [0.564, 7.515, 6.137], [9.437, 8.878, 11.239], [9.622, 7.086, 5.509], [4.414, 2.258, 5.001], [3.818, 1.046, 10.226], [0.173, 8.766, 12.241], [1.221, 1.483, 8.622], [6.127, 2.892, 8.176], [3.434, 6.524, 5.787], [3.893, 5.617, 12.309], [3.928, 3.719, 7.124], [5.436, 10.142, 5.392], [4.317, 1.161, 7.341], [8.194, 6.815, 6.261], [3.628, 3.622, 5.535], [8.135, 2.38, 6.852], [1.41, 5.89, 11.729], [0.884, 2.815, 6.119], [3.536, 6.479, 7.397], [10.252, 1.367, 9.275], [1.424, 10.497, 6.198], [8.848, 4.271, 8.365], [2.868, 0.084, 5.462], [5.616, 8.594, 5.956], [0.189, 3.9, 10.501], [0.703, 9.109, 5.88], [3.114, 1.512, 14.537], [9.536, 7.006, 17.764], [4.799, 10.389, 9.543], [10.112, 3.799, 6.031], [4.131, 1.068, 11.782], [3.384, 6.074, 8.928], [1.507, 2.741, 7.635], [4.576, 5.174, 9.639], [8.821, 10.374, 11.155], [6.678, 8.231, 11.311], [3.562, 7.241, 10.09], [3.868, 5.922, 20.131], [7.09, 8.341, 19.626], [10.588, 0.564, 22.22], [8.841, 9.948, 21.933], [10.368, 7.07, 15.063], [7.089, 9.626, 23.744], [8.84, 7.224, 21.741], [8.836, 1.974, 21.733], [6.158, 5.239, 16.329], [9.192, 2.389, 11.689], [2.004, 5.738, 14.307], [5.338, 8.478, 23.322], [10.802, 0.631, 20.126], [4.442, 8.578, 18.424], [1.837, 8.48, 23.325], [1.837, 4.702, 21.935], [1.956, 7.365, 18.582], [5.338, 9.949, 21.93], [8.837, 3.225, 23.319], [6.22, 2.274, 16.643], [8.838, 4.699, 21.933], [5.9, 1.64, 14.133], [9.935, 8.516, 16.449], [3.589, 1.933, 23.689], [3.592, 7.184, 23.698], [6.064, 3.292, 19.142], [7.088, 5.813, 22.224], [10.003, 2.882, 19.185], [4.551, 2.633, 15.595], [10.637, 8.515, 20.243], [5.336, 4.701, 21.934], [7.085, 7.185, 23.692], [7.087, 1.933, 23.687], [7.25, 5.778, 20.144], [9.244, 9.45, 18.295], [5.334, 7.226, 21.738], [1.188, 9.309, 16.931], [5.336, 1.975, 21.733], [10.584, 1.932, 23.692], [1.837, 9.95, 21.932], [3.587, 0.564, 22.218], [1.834, 7.228, 21.743], [3.555, 9.518, 15.503], [9.132, 0.772, 18.93], [8.839, 8.478, 23.324], [7.383, 0.682, 15.681], [3.586, 9.626, 23.745], [1.834, 1.977, 21.735], [5.336, 3.225, 23.319], [10.59, 9.624, 23.748], [10.585, 7.182, 23.701], [1.642, 2.283, 19.542], [10.587, 5.815, 22.227], [8.943, 7.671, 19.596], [1.836, 3.228, 23.321], [7.09, 0.562, 22.217], [3.586, 5.816, 22.226], [5.443, 7.276, 19.586], [7.331, 0.945, 19.828], [5.369, 4.271, 14.643], [3.704, 2.513, 19.482], [9.283, 3.423, 16.19], [5.142, 8.84, 16.516], [4.155, 4.406, 18.873], [7.087, 4.374, 23.747], [0.686, 2.232, 15.619], [0.371, 4.857, 16.423], [8.21, 4.424, 17.686], [7.872, 4.618, 15.294], [10.587, 4.373, 23.749], [2.074, 0.464, 16.154], [3.586, 4.374, 23.749], [9.985, 5.649, 19.981], [4.498, 10.382, 13.515], [1.83, 9.199, 19.377], [0.601, 2.282, 13.59], [6.356, 10.306, 17.375], [5.6, 5.843, 18.213], [8.556, 4.164, 10.468], [7.268, 4.304, 11.887], [5.377, 1.271, 18.729], [0.762, 5.722, 18.325], [3.894, 1.223, 17.048], [6.054, 9.761, 14.893], [5.842, 7.099, 15.9], [10.28, 4.35, 14.093], [8.708, 9.737, 15.559], [8.276, 4.01, 19.671], [2.145, 3.591, 12.814], [8.627, 2.152, 14.576], [4.262, 4.206, 16.86], [2.03, 4.162, 18.813], [3.389, 0.106, 20.02], [5.807, 9.189, 12.209], [0.878, 10.425, 14.38], [8.746, 1.643, 17.16], [1.506, 1.089, 18.006], [7.071, 3.413, 13.767]]}, "run_times": ["melt and quench of 2 cells with the learned potential PET-MAD, 64 runs (170 atoms): 4,447 to 6,312 s each on 4 vCPUs (AMD EPYC).", "r²SCAN relaxation, 128 runs (170 atoms): 335 to 3,341 s each on 16 vCPUs (AMD EPYC, Intel Xeon).", "HSE06 single point, 4 runs (170 atoms): 583 to 734 s each on 16 vCPUs (AMD EPYC)."]}